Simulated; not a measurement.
{"formula": "Y2IrSi2", "space_group": "C2/m", "property": "orbital make-up of the electronic states", "method": {"name": "r²SCAN, with Löwdin's projections of the states", "program": "our DFT code", "known_error": "In our tests on 61 crystals, our DFT code and VASP agreed within 0.05 eV on a centre and 1 point on a share nine times in ten, but another choice of orbitals often changes a share by 10 to 60% of itself, and typically moves a centre by 0.1 eV, or by 0.3 for an early metal's d and 0.7 for a metal's p."}, "notes": ["Our DFT code projects the states on free atoms' orbitals, made orthogonal by Löwdin's method, and our own script averages over energy, so counts and shares are approximate.", "A shell's centre is the mean energy of the middle 80% of its filled states, over all its element's atoms, and its marks are the means around their 10% and 90% points. Its count includes its share of the bonds, so a formally empty shell has one too.", "Energies are from the Fermi level, and states are counted down to −12 eV, or −17 for Y 4d and Si 3p. A shell may have gaps between its marks, so its centre is a mean and needn't be a level. Weight in a distant band can pull a mark far out, and the centre too.", "Densities of states are of both spins, and are converged to about 5%, except beside narrow peaks and in dips. Those at the Fermi level are averaged over about 0.1 eV, so beside a steep edge they take in its tail.", "The rest of the states lies in shells that aren't named, such as most elements' outer s, or in no orbital, as between the atoms. Most metals' empty p shells aren't projected on, so their neighbours' counts and shares take in part of that weight.", "The d shell of Y is wide enough to take in part of the neighbours' states, so its weight in the filled states and at the Fermi level can be too high.", "These states are calculated without spin–orbit coupling, which would split Ir 5d.", "The remaining notes are on the crystal's structure and ground state.", "r²SCAN can give a metal moments that are too large, or that the real one lacks, and can choose the wrong order."], "values": {"filled_shells": {"Y 4d": {"electrons_per_atom": 2.2, "centre_eV": -2.45, "lower_mark_eV": -7.2, "upper_mark_eV": -0.4}, "Ir 5d": {"electrons_per_atom": 8.1, "centre_eV": -3.44, "lower_mark_eV": -5.6, "upper_mark_eV": -1.4}, "Si 3p": {"electrons_per_atom": 2.9, "centre_eV": -3.34, "lower_mark_eV": -6.2, "upper_mark_eV": -1.1}}, "states_at_the_fermi_level_per_eV_per_atom": 0.36, "mean_states_per_eV_per_atom_in_ranges_from_the_fermi_level": {"−1.5 to 0 eV": 0.5, "−0.3 to 0 eV": 0.4, "0 to 0.3 eV": 0.45, "0 to 1.5 eV": 0.47}, "shares_at_the_fermi_level_percent": {"Y 4d": 50, "Ir 5d": 23, "Si 3p": 19, "the rest": 8}, "states_at_the_fermi_level_per_eV_per_atom_of_its_element": {"Y 4d": 0.45, "Ir 5d": 0.42, "Si 3p": 0.17}}, "structure": {"cell": {"a": 10.656, "b": 4.197, "c": 10.041, "beta": 119.28}, "sites": [["Y", "4i", 0.0067, 0, 0.1793], ["Y", "4i", 0.1854, 0, 0.6041], ["Ir", "4i", 0.2725, 0, 0.1223], ["Si", "4i", 0.3556, 0, 0.9346], ["Si", "4i", 0.4951, 0, 0.6251]], "relaxed_in": "r²SCAN", "starting_structure": "a calculated one, made by putting other elements into a structure from the Materials Project or the Crystallography Open Database and relaxing it with the learned potential PET-OMat"}, "ground_state": {"method": "r²SCAN", "program": "our DFT code", "energy_above_hull_meV_per_atom": 0, "magnetic_order": "ferromagnetic"}, "notes_on_the_results": {"notes": ["Within 1.5 eV of the Fermi level the density of states, per eV and atom and averaged over about 0.1 eV, is highest (0.72) at −1.15 eV. Within 1.5 eV of the Fermi level it is lowest (0.34) at +1.20 eV."]}, "run_times": {"this_property": ["Our DFT code, r²SCAN single point with density of states (10 atoms, 9×9×9 k-mesh, 17×17×17 k-mesh for the density of states, spin-polarised): 6.4 min on 16 vCPUs (AMD EPYC)."]}}